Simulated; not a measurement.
{"material": "amorphous Fe₃₉Co₃₁B₂₀Si₁₀", "nominal_atomic_percent": {"B": 20.0, "Co": 31.0, "Fe": 39.0, "Si": 10.0}, "how_its_cells_were_made": "The learned potential PET-OMat-S 1.0 cooled 4 melts of about 100 atoms (starting temperature 2600 to 2900 K) at 72 to 79 K/ps, with its pressure corrected to DFT's, to 45% of their starting temperature, and then to 300 K in a few ps. VASP, in r²SCAN at one k-point, with collinear spin from a ferromagnetic start, then relaxed each glass's atoms and volume at 0 K. So fast a quench leaves more disorder than a real glass has, and the composition may really crystallise or unmix.", "cell": "Number 2 of 4. One cell's values scatter about the glass's.", "atoms_in_the_cell": {"B": 20, "Co": 32, "Fe": 40, "Si": 10}, "structure": {"method": "A learned potential's quench, relaxed in r²SCAN by VASP.", "cubic_cell_side_angstrom": 10.16, "positions_angstrom": {"B": [[6.43, 2.56, 6.7], [3.06, 2.07, 0.18], [2.72, 6.37, 3.55], [6.23, 1.6, 8.2], [3.68, 9.72, 7.32], [3.33, 7.87, 6.45], [7.91, 2.31, 7.7], [3.42, 2.68, 6.95], [9.95, 8.49, 5.45], [10.05, 8.56, 8.62], [9.74, 6.98, 4.52], [7.0, 9.04, 7.86], [5.64, 4.97, 1.27], [2.01, 5.64, 9.61], [2.28, 7.29, 9.88], [6.17, 7.76, 3.95], [9.33, 1.05, 0.29], [1.53, 8.6, 9.13], [0.98, 6.28, 3.62], [3.83, 7.08, 2.39]], "Co": [[3.53, 8.12, 8.46], [3.18, 4.3, 8.28], [6.39, 5.49, 9.61], [0.67, 4.6, 8.6], [2.26, 1.03, 7.07], [7.73, 4.79, 1.74], [9.77, 7.06, 2.24], [6.05, 6.28, 5.51], [1.7, 0.73, 3.07], [8.23, 8.04, 8.97], [3.7, 4.92, 2.12], [9.42, 0.82, 2.31], [6.08, 1.76, 0.05], [4.12, 1.94, 8.65], [5.32, 9.99, 8.67], [6.0, 9.71, 4.62], [7.08, 4.45, 7.17], [3.0, 2.51, 2.2], [6.72, 0.83, 2.5], [4.32, 0.72, 1.06], [0.4, 0.29, 8.96], [0.18, 3.12, 2.12], [0.59, 5.31, 5.51], [5.36, 8.51, 6.7], [7.94, 0.59, 8.98], [7.64, 8.78, 2.72], [1.66, 7.5, 5.25], [8.54, 0.34, 4.63], [8.17, 2.72, 5.61], [6.93, 4.29, 4.33], [8.02, 2.43, 0.93], [9.49, 2.65, 9.18]], "Fe": [[8.62, 5.43, 8.83], [6.11, 2.0, 4.6], [4.18, 7.56, 4.56], [1.44, 8.99, 7.09], [4.68, 6.13, 7.47], [5.76, 7.73, 9.24], [4.49, 3.55, 0.31], [3.2, 5.41, 5.49], [5.79, 7.01, 1.57], [2.8, 0.11, 9.35], [1.62, 3.54, 6.47], [0.23, 6.96, 9.79], [3.78, 8.45, 0.71], [4.76, 1.14, 6.4], [5.34, 5.69, 3.43], [0.86, 0.09, 5.1], [9.48, 4.8, 3.55], [9.79, 7.0, 7.08], [3.34, 9.73, 5.15], [1.95, 3.92, 0.54], [7.8, 8.18, 5.38], [8.38, 5.66, 5.66], [0.21, 2.45, 4.56], [2.35, 8.52, 3.1], [3.99, 6.02, 10.15], [7.11, 0.51, 6.55], [9.11, 9.19, 0.7], [2.81, 2.13, 4.92], [1.29, 9.01, 1.04], [1.25, 1.38, 0.8], [6.55, 9.45, 0.59], [2.05, 6.4, 7.58], [5.88, 3.09, 2.21], [1.87, 4.24, 3.57], [9.09, 9.47, 7.06], [1.85, 6.37, 1.57], [9.96, 1.54, 6.93], [7.71, 6.51, 3.44], [4.87, 3.88, 6.09], [4.93, 8.99, 2.68]], "Si": [[7.14, 6.83, 7.42], [4.3, 0.97, 3.39], [5.43, 3.78, 8.44], [9.86, 4.89, 0.71], [1.65, 2.43, 8.73], [7.98, 6.97, 0.76], [9.41, 3.96, 7.02], [8.19, 2.58, 3.24], [4.32, 3.57, 3.89], [10.01, 9.04, 3.27]]}}, "density": {"method": "The volume that VASP's r²SCAN gave after the learned potential's quench.", "known_error": "Against 31 measured amorphous metals it was 3% high on average, and its root-mean-square error in a change was 9%.", "g_per_cm3": 7.31}}